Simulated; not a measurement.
{"formula": "Sr2In2O5", "space_group": "C2/m", "property": "Seebeck coefficient against doping and temperature", "of": {"carriers": "electrons"}, "method": {"name": "Boltzmann equation at a constant relaxation time, on r²SCAN's bands with spin–orbit coupling", "program": "The DFT code and BoltzTraP2 26.3.1", "known_error": "In our only tests with gaps over 1 eV in r²SCAN, on three oxides and TiCoSb, whose gaps reach 2.2 eV, it fell short of all 14 measured coefficients, typically by a third."}, "notes": ["BoltzTraP2 interpolated the bands from 335 k-points that symmetry leaves distinct, and misses further points near the edges by about 1 meV.", "Each mass is that of one parabolic band with as many electrons and the same conductivity or Seebeck coefficient.", "The values without an axis are for grains of all orientations side by side. In so low a symmetry the axes are the conductivity's principal ones, which are found anew at each doping and temperature.", "While one sign of carrier conducts, the coefficient depends on how the relaxation time changes with energy, and not on its length. The second set of values has scattering in proportion to the density of states, which in doped crystals missed measurements by more, nearly always falling short, and sometimes had the wrong sign.", "The highest power factor is sought among the dopings of 10¹⁷ to 10²¹ per cm³ that give the coefficient the carriers' own sign, and leave the Fermi level within 0.5 eV of the gap.", "Doping only moves the Fermi level in the static crystal's bands, which is crude at 10²¹ per cm³. Phonon drag and polarons are left out, and whether the crystal can be so doped or so heated isn't calculated.", "The remaining notes are on the crystal's structure and ground state.", "The gap of an oxide of Zn, Cd, In or tetravalent Sn in r²SCAN is often half the real one."], "caution": "Some of these results are doubtful; see the notes after them.", "structure": {"cell": {"a": 11.621, "b": 4.124, "c": 6.694, "beta": 123.84}, "sites": [["Sr", "4i", 0.3756, 0, 0.7252], ["In", "4i", 0.1117, 0, 0.8079], ["O", "2a", 0, 0, 0], ["O", "4i", 0.122, 0, 0.4998], ["O", "4i", 0.3497, 0, 0.0836]], "relaxed_in": "r²SCAN", "starting_structure": "a calculated one from the Alexandria database"}, "values": {"net_doping_per_cm3": [1e+18, 1e+19, 1e+20, 1e+21], "seebeck_coefficient_microvolt_per_K": {"300 K": [-336, -154, -43, null], "600 K": [-427, -235, -83, null], "900 K": [-482, -287, -118, null]}, "seebeck_coefficient_with_scattering_by_density_of_states_microvolt_per_K": {"300 K": [-287, -115, -23, null], "600 K": [-376, -187, -49, null], "900 K": [-428, -235, -74, null]}, "seebeck_coefficient_by_axis_microvolt_per_K": {"best conducting": {"300 K": [-336, -154, -42, null], "600 K": [-427, -234, -82, null], "900 K": [-481, -286, -117, null]}, "second": {"300 K": [-337, -155, -43, null], "600 K": [-428, -236, -84, null], "900 K": [-483, -288, -119, null]}, "third": {"300 K": [-336, -154, -43, null], "600 K": [-427, -235, -82, null], "900 K": [-481, -286, -117, null]}}, "conductivity_over_relaxation_time_1e18_per_ohm_m_s": {"300 K": [0.093, 0.92, 8.2, null], "600 K": [0.089, 0.88, 8.1, null], "900 K": [0.086, 0.85, 7.9, null]}, "conductivity_over_relaxation_time_by_axis_1e18_per_ohm_m_s": {"best conducting": {"300 K": [0.099, 0.97, 8.7, null], "600 K": [0.095, 0.93, 8.5, null], "900 K": [0.09, 0.9, 8.3, null]}, "second": {"300 K": [0.093, 0.92, 8.3, null], "600 K": [0.09, 0.89, 8.2, null], "900 K": [0.086, 0.86, 8.0, null]}, "third": {"300 K": [0.088, 0.86, 7.7, null], "600 K": [0.084, 0.83, 7.6, null], "900 K": [0.08, 0.8, 7.4, null]}}, "fermi_level_above_the_conduction_band_bottom_eV": {"300 K": [-0.03, 0.04, 0.25, null], "600 K": [-0.13, 0.01, 0.24, null], "900 K": [-0.24, -0.05, 0.22, null]}, "conductivity_mass_in_electron_masses": {"300 K": [0.3, 0.31, 0.34, null], "600 K": [0.32, 0.32, 0.35, null], "900 K": [0.33, 0.33, 0.36, null]}, "seebeck_mass_in_electron_masses": {"300 K": [0.29, 0.3, 0.31, null], "600 K": [0.3, 0.3, 0.31, null], "900 K": [0.3, 0.3, 0.32, null]}, "highest_power_factor_over_relaxation_time_1e10_W_per_m_K2_s": {"300 K": 2.2, "600 K": 6.1, "900 K": 11}, "doping_at_that_power_factor_per_cm3": {"300 K": 1e+19, "600 K": 4e+19, "900 K": 8e+19}, "seebeck_coefficient_at_that_power_factor_microvolt_per_K": {"300 K": -134, "600 K": -134, "900 K": -134}, "gap_of_these_bands_eV": 2.22}, "ground_state": {"method": "r²SCAN", "program": "dft", "energy_above_hull_meV_per_atom": 87, "magnetic_order": "none"}, "notes_on_the_results": {"notes": ["The bands have a gap of 2.22 eV, against a gap of 2.22 eV without spin–orbit coupling.", "Within 0.3 eV of their bottom, the conduction bands have minima at Γ (one valley).", "A null Seebeck coefficient at one doping is where the Fermi level would lie over 0.5 eV beyond the gap, which wasn't calculated.", "The remaining notes are on the crystal's structure and ground state.", "Another structure of this formula, a measured one (COD 2002271) in space group Ima2, lies 41 meV per atom below the crystal."]}, "run_times": {"this_property": ["r²SCAN+SOC single point with band energies, 3 runs (9 atoms, 72 k-points): from 15 s (bands at 247 k-points) to 17 s (bands at 82 k-points) on 16 vCPUs, summing to 48 s.", "BoltzTraP2, band interpolation and Boltzmann transport (9 atoms, 8 bands, 335 irreducible k-points): 10 s on 4 vCPUs (AMD EPYC).", "BoltzTraP2, band interpolation and search for valleys (9 atoms, 8 bands, 335 irreducible k-points): 6 s on 4 vCPUs (AMD EPYC).", "Together these used 14 vCPU-minutes."]}}